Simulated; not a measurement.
{"formula": "La2Cu3InGa4", "space_group": "P-4m2", "property": "optical response and colour of a metal", "method": {"name": "r²SCAN", "program": "dft", "known_error": "In our tests on 21 metals, its reflectance near 633 nm missed the measured one by 4 percentage points in the median, but by 19 to 28 in copper, TiN and AuAl₂, and in an earlier test by 38 in VN."}, "notes": ["The spectrum is that of independent particles, without local fields or spin–orbit coupling. The free electrons' damping isn't calculated, but taken as 0.1 eV. The transitions between bands are smeared by 0.1 eV, and their lifetimes, which would smooth peaks and dips, are left out.", "A reflectance is a flat surface's at normal incidence, and the colour is that of its mirror reflection in daylight. They and ε are means over polarisations. The film is free-standing and has that mean ε, and the sunlight is AM1.5G. The sphere is far smaller than the wavelength, and a value for a range is a mean over photon energy.", "r²SCAN puts the filled d bands of Cu too high, so any transitions from them begin too low, in a true metal by some tenths of an eV. r²SCAN misplaces the f levels of La, so the transitions from or to them are unreliable.", "The lowest plasmon is taken as the first energy at which ε₁ rises through zero with an ε₂ under 2, or under 5 if that zero is sharp. The strongest peak of energy loss can lie far higher. Over 8 eV ε₁ often grazes zero, so the plasmon can be many eV wide, and another zero could have counted. Its energy hasn't been tested against measurement."], "values": {"unscreened_plasma_energy_of_free_electrons_eV": 4.64, "least_unscreened_plasma_energy_over_polarisations_eV": 3.65, "polarisation_of_plasmon_and_onset": "across c", "lowest_plasmon_eV": 13.24, "interband_onset_eV": null, "reflectance_percent": {"450 nm": 51, "550 nm": 51, "633 nm": 55, "650 nm": 55}, "permittivity_at_633_nm": {"ε1": -2.3, "ε2": 19}, "interband_ε2": {"0.5 eV": 62, "0.75 eV": 31, "1 eV": 25, "1.25 eV": 21, "1.5 eV": 17, "2 eV": 17, "3 eV": 12, "5 eV": 9.1}, "plasmonic_quality_−ε1/ε2_at_633_nm": 0.13, "colour_CIELAB": {"L*": 77, "a*": 1, "b*": 1, "C*": 2}, "sunlight_absorbed_by_an_opaque_piece_percent": 41, "daylight_through_a_10_nm_film_percent": 26, "width_of_hyperbolic_range_eV": 0.0, "absorption_of_a_small_sphere_in_water_um2_per_um3": {"400 to 700 nm": 17, "700 to 1350 nm": 6.7}, "mean_interband_ε2_from_800_to_2500_nm": 28}, "structure": {"cell": {"a": 4.288, "c": 10.556}, "sites": [["La", "2g", 0, 0.5, 0.2626], ["Cu", "1a", 0, 0, 0], ["Cu", "2g", 0, 0.5, 0.6201], ["In", "1b", 0.5, 0.5, 0], ["Ga", "1c", 0.5, 0.5, 0.5], ["Ga", "1d", 0, 0, 0.5], ["Ga", "2g", 0, 0.5, 0.8486]], "relaxed_in": "r²SCAN", "starting_structure": "a calculated one from the Alexandria database"}, "ground_state": {"method": "r²SCAN", "program": "dft", "energy_above_hull_meV_per_atom": 15, "magnetic_order": "none"}, "notes_on_the_results": {"notes": ["The free electrons' plasma energy is 4.64 eV (5.1 across c and 3.7 along c). The plasmon is given for light polarised across c, where the crystal conducts best. That polarisation's ε₁ first rises through zero at 1.59 eV, but with an ε₂ of 20 that is too damped to count as a plasmon. The lowest zero that is sharp, or has little loss, is the plasmon at 13.24 eV.", "For light polarised across c, the ε₂ of the transitions between bands is already over 1 at 0.3 eV, the lowest energy that is looked at, so no onset is given. A clear window, in which it stays under 1 just above the plasmon, is looked for only where the plasmon lies under 5 eV.", "At 633 nm, depending on the polarisation, it reflects 57% across c and 50% along c, a contrast of 7 points.", "The absorption of a small sphere of it in water has no strong, clear peak between 0.5 and 5 eV, but rises to 59 μm² per μm³ by 5 eV. The sphere's plasmon needs ε₁ near −3.5 and a small ε₂.", "From 2.10 eV to 3.37 eV, ε₁ is negative for one polarisation and positive for another, and that is the widest of several such stretches. But to count as hyperbolic it has to be larger in size than ε₂ in both, and no such range is 0.05 eV wide. Within that stretch it comes nearest at 2.84 eV, where ε is −4.6 + 14i across c and 2.0 + 13i along c."]}, "run_times": {"this_property": ["r²SCAN single point with independent-particle optics (10 atoms, 294 k-points, 147-point k-mesh for the optics, 155 bands, k·p interpolation between the k-points): 86 s on 4 vCPUs (AMD EPYC)."]}}